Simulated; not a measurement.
{"formula": "AgInTeS", "space_group": "Cc", "property": "Seebeck coefficient against doping and temperature", "of": {"carriers": "electrons"}, "method": {"name": "Boltzmann equation at a constant relaxation time, on r²SCAN's bands with spin–orbit coupling and without rVV10", "program": "The DFT code and BoltzTraP2 26.3.1", "known_error": "In our tests on 18 doped crystals with gaps under 1 eV in r²SCAN, it missed 76 measured coefficients by 24 μV/K in the median, and nine in ten by under 100."}, "notes": ["BoltzTraP2 interpolated the bands from 268 k-points that symmetry leaves distinct, and misses further points near the edges by about 1 meV.", "Each mass is that of one parabolic band with as many electrons and the same conductivity or Seebeck coefficient. Those are of the electrons alone, and count the undoped crystal's own among them.", "The values without an axis are for grains of all orientations side by side. In so low a symmetry the axes are the conductivity's principal ones, which are found anew at each doping and temperature.", "While one sign of carrier conducts, the coefficient depends on how the relaxation time changes with energy, and not on its length. The second set of values has scattering in proportion to the density of states, which in doped crystals missed measurements by more, nearly always falling short, and sometimes had the wrong sign.", "The highest power factor is sought among the dopings of 10¹⁷ to 10²¹ per cm³ that give the coefficient the carriers' own sign, and leave the Fermi level within 0.5 eV of the gap.", "Doping only moves the Fermi level in the static crystal's bands, which is crude at 10²¹ per cm³. Phonon drag and polarons are left out, and whether the crystal can be so doped or so heated isn't calculated.", "The remaining notes are on the crystal's structure and ground state.", "r²SCAN+rVV10 puts Cu's and Ag's filled d levels too high, so such a compound's gap is typically 0.6 to 1.1 eV too narrow, and can close."], "caution": "Some of these results are doubtful; see the notes after them.", "values": {"net_doping_per_cm3": [1e+18, 1e+19, 1e+20, 1e+21], "seebeck_coefficient_microvolt_per_K": {"300 K": [-209, -71, -22, null], "600 K": [-301, -132, -45, null], "900 K": [-321, -181, -69, null]}, "seebeck_coefficient_with_scattering_by_density_of_states_microvolt_per_K": {"300 K": [-160, -32, 1, null], "600 K": [-239, -74, 0, null], "900 K": [-274, -111, -5, null]}, "seebeck_coefficient_by_axis_microvolt_per_K": {"best conducting": {"300 K": [-210, -71, -23, null], "600 K": [-301, -132, -45, null], "900 K": [-313, -181, -69, null]}, "second": {"300 K": [-208, -71, -22, null], "600 K": [-300, -132, -45, null], "900 K": [-326, -180, -68, null]}, "third": {"300 K": [-210, -72, -23, null], "600 K": [-302, -133, -45, null], "900 K": [-326, -182, -69, null]}}, "conductivity_over_relaxation_time_1e18_per_ohm_m_s": {"300 K": [0.24, 2.0, 12, null], "600 K": [0.21, 1.9, 11, null], "900 K": [0.23, 1.7, 11, null]}, "conductivity_over_relaxation_time_by_axis_1e18_per_ohm_m_s": {"best conducting": {"300 K": [0.26, 2.2, 13, null], "600 K": [0.23, 2.1, 12, null], "900 K": [0.25, 1.9, 12, null]}, "second": {"300 K": [0.24, 2.0, 11, null], "600 K": [0.21, 1.9, 11, null], "900 K": [0.23, 1.7, 11, null]}, "third": {"300 K": [0.22, 1.8, 11, null], "600 K": [0.19, 1.7, 11, null], "900 K": [0.21, 1.6, 10, null]}}, "undoped_seebeck_coefficient_microvolt_per_K": {"600 K": -409, "900 K": -290}, "undoped_seebeck_coefficient_with_scattering_by_density_of_states_microvolt_per_K": {"600 K": -531, "900 K": -343}, "undoped_seebeck_coefficient_by_axis_microvolt_per_K": {"best conducting": {"600 K": -350, "900 K": -251}, "second": {"600 K": -455, "900 K": -318}, "third": {"600 K": -436, "900 K": -308}}, "undoped_conductivity_over_relaxation_time_1e18_per_ohm_m_s": {"600 K": 0.0069, "900 K": 0.11}, "undoped_conductivity_over_relaxation_time_by_axis_1e18_per_ohm_m_s": {"best conducting": {"600 K": 0.0079, "900 K": 0.12}, "second": {"600 K": 0.0067, "900 K": 0.1}, "third": {"600 K": 0.0062, "900 K": 0.097}}, "undoped_carriers_of_each_sign_per_cm3": {"600 K": 2.8e+16, "900 K": 5.1e+17}, "fermi_level_above_the_conduction_band_bottom_eV": {"300 K": [0.01, 0.14, 0.48, null], "600 K": [-0.05, 0.12, 0.46, null], "900 K": [-0.12, 0.08, 0.45, null]}, "conductivity_mass_in_electron_masses": {"300 K": [0.12, 0.14, 0.24, null], "600 K": [0.13, 0.15, 0.25, null], "900 K": [0.15, 0.17, 0.26, null]}, "seebeck_mass_in_electron_masses": {"300 K": [0.1, 0.11, 0.16, null], "600 K": [0.11, 0.12, 0.16, null], "900 K": [0.12, 0.13, 0.17, null]}, "highest_power_factor_over_relaxation_time_1e10_W_per_m_K2_s": {"300 K": 1.2, "600 K": 3.3, "900 K": 6.0}, "doping_at_that_power_factor_per_cm3": {"300 K": 3e+18, "600 K": 1e+19, "900 K": 2e+19}, "seebeck_coefficient_at_that_power_factor_microvolt_per_K": {"300 K": -133, "600 K": -132, "900 K": -131}, "gap_of_these_bands_eV": 0.63}, "structure": {"cell": {"a": 8.691, "b": 8.729, "c": 7.32, "beta": 124.99}, "sites": [["Ag", "4a", 0, 0.1568, 0], ["In", "4a", 0.0345, 0.3861, 0.5001], ["Te", "4a", 0.1433, 0.1172, 0.7469], ["S", "4a", 0.1464, 0.3856, 0.2531]], "relaxed_in": "r²SCAN+rVV10", "starting_structure": "a calculated one from the Open Quantum Materials Database"}, "ground_state": {"method": "r²SCAN+rVV10", "program": "dft", "energy_above_hull_meV_per_atom": 34, "magnetic_order": "none"}, "notes_on_the_results": {"notes": ["The undoped crystal's own electrons and holes change the coefficient by 10 μV/K or more up to 10¹⁸ per cm³ at 900 K, and the second set's often at heavier doping and lower temperature too. Those values hang on the gap, and on giving electrons and holes the same relaxation time. r²SCAN usually makes a gap too narrow. HSE06 gives these bands a gap of 1.09 eV.", "The bands have a gap of 0.63 eV, against a gap of 0.68 eV without spin–orbit coupling.", "Within 0.3 eV of their bottom, the conduction bands have minima at Γ (one valley).", "The undoped values hang on the gap, and the coefficient above all on the assumption that electrons and holes have the same relaxation time. At 600 K they hold only for a perfect crystal, since a real one's defects can outnumber so few carriers. At 300 K the gap is too wide for the sums to give them.", "A null Seebeck coefficient at one doping is where the Fermi level would lie over 0.5 eV beyond the gap, which wasn't calculated."]}, "run_times": {"this_property": ["r²SCAN single point, 2 runs (8 atoms): 7 s (45 k-points) and 15 s (180 k-points) on 4 vCPUs (AMD EPYC).", "r²SCAN single point with band energies (8 atoms, 5×5×5 k-mesh, bands at 171 k-points): 21 s on 16 vCPUs (AMD EPYC).", "r²SCAN single point with band energies (8 atoms, 5×5×5 k-mesh, bands at 5 k-points): 23 s on 4 vCPUs (AMD EPYC).", "r²SCAN+SOC single point with band energies, 4 runs (8 atoms, 80 k-points): from 30 s (bands at 46 k-points) to 46 s (bands at 109 k-points) on 16 vCPUs (AMD EPYC), summing to 2.5 min.", "BoltzTraP2, band interpolation and Boltzmann transport (8 atoms, 12 bands, 268 irreducible k-points): 20 s on 4 vCPUs (Intel Xeon).", "BoltzTraP2, band interpolation and search for valleys (8 atoms, 12 bands, 268 irreducible k-points): 14 s on 4 vCPUs (Intel Xeon).", "Together these used 51 vCPU-minutes."]}}